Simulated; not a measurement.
{"formula": "Au4Zn3Al", "space_group": "I4/mmm", "property": "relaxed structure and formation energy", "method": {"name": "r²SCAN", "program": "our DFT code", "known_error": "On alloys and other crystals with few anions or none in our tests, it missed measured formation enthalpies by 0.05 eV per atom and volumes by 1.5% on average. Its competing phases and elements may have used any of our builds. Put on one zero, their energies agreed within 0.13 meV per atom in nine of ten, but about one magnetic run in fifty ended in another state."}, "notes": ["A learned potential took the relaxation's first steps, and DFT finished it. No distortion of lower symmetry was looked for, except any that an order of spins or orbitals brings, so the crystal may be unstable against one.", "The values with spin–orbit coupling rest on a further run, with no atom moved. All the others leave it out. In our tests on six compounds, our DFT code and VASP differed by 0.01 eV per atom on average in the coupling's effect on the formation energy.", "The hull is built from a list of measured and predicted phases of these elements, in the same method. Most of those were relaxed by a learned potential and then loosely by DFT, which in a few left the potential's cell as it was.", "In our tests the cohesive energies of 22 transition metals missed by 0.4 eV per atom on average, and a compound carries its elements' errors in proportion.", "The states at the Fermi level are averaged over about 0.1 eV.", "A label such as Zn1 counts that element's sites, in the structure's order.", "The formation energy is relative to fcc Au, hcp Zn and fcc Al.", "Our list of phases has no other structure of this formula, so none was compared."], "structure": {"cell": {"a": 4.493, "c": 12.437}, "sites": [["Au", "8g", 0, 0.5, 0.1238], ["Zn", "2a", 0, 0, 0], ["Zn", "4e", 0, 0, 0.2496], ["Al", "2b", 0, 0, 0.5]], "relaxed_in": "r²SCAN", "before_relaxation": {"source": "a calculated one from the Alexandria database", "space_group": "I4/mmm", "cell": {"a": 4.482, "c": 12.965}, "sites": [["Au", "8g", 0, 0.5, 0.1232], ["Zn", "2a", 0, 0, 0], ["Zn", "4e", 0, 0, 0.2488], ["Al", "2b", 0, 0, 0.5]]}}, "values": {"formation_energy_eV_per_atom": -0.247, "energy_above_hull_meV_per_atom": 30, "cohesive_energy_eV_per_atom": 2.96, "band_gap_eV": 0.0, "states_at_fermi_level_per_eV_per_atom": 0.21, "unenhanced_sommerfeld_coefficient_mJ_per_K2_per_mol_of_atoms": 0.5, "density_g_per_cm3": 13.37, "volume_Å3_per_atom": 15.69, "magnetic_order": "none", "formation_energy_with_spin_orbit_eV_per_atom": -0.26, "band_gap_with_spin_orbit_eV": 0.0, "states_at_fermi_level_with_spin_orbit_per_eV_per_atom": 0.22, "dimensions_of_bonding": 3, "is_polar": false, "nearest_neighbours_Å": {"Au–Al": 2.72, "Au–Zn": 2.72}, "neighbours": {"Au": "6 Zn (2 at 2.72 and 4 at 2.74 Å), 2 Al at 2.72 Å and 6 Au (1 at 3.08, 1 at 3.14 and 4 at 3.18 Å)", "Zn1": "8 Au at 2.72 Å, 2 Zn at 3.10 Å and 4 Al at 3.18 Å", "Zn2": "8 Au at 2.74 Å, 5 Zn (1 at 3.10 and 4 at 3.18 Å) and 1 Al at 3.11 Å", "Al": "8 Au at 2.72 Å and 6 Zn (2 at 3.11 and 4 at 3.18 Å)"}, "lowest_mixture_of_other_formulas": [{"formula": "AuZn", "space_group": "P2_13", "share_of_atoms": 0.536, "formation_energy_eV_per_atom": -0.232, "structure_is_by_analogy": true}, {"formula": "Au2Zn2Al", "space_group": "P2_1/m", "share_of_atoms": 0.268, "formation_energy_eV_per_atom": -0.313, "structure_is_from": "our own calculations"}, {"formula": "Au7Al4", "space_group": "P2_1/m", "share_of_atoms": 0.196, "formation_energy_eV_per_atom": -0.349, "structure_is_from": "our own calculations"}], "energy_above_that_mixture_meV_per_atom": 30}, "notes_on_the_results": {"notes": ["The AuZn in the mixture lies 10 meV per atom below a measured form, which is in space group Pm-3m (COD 1510322).", "The relaxed crystal is itself among the listed phases, one from Alexandria.", "No lower state came from starting with parallel spins."]}, "run_times": {"relaxation_and_ground_state": ["The learned potential PET-MAD, first guess at the structure, which DFT may not use (8 atoms): 14 s on 4 vCPUs (AMD EPYC).", "Our DFT code, r²SCAN single point, 5 runs (8 atoms): from 7 s (243 k-points, light settings) to 16 s (800 k-points) on 4 vCPUs (AMD EPYC), summing to 51 s.", "Our DFT code, r²SCAN relaxation (8 atoms, 288 k-points, 7 steps): 28 s on 4 vCPUs (Intel Xeon).", "Our DFT code, r²SCAN relaxation (8 atoms, 800 k-points, 9 steps): 19 s on 16 vCPUs (AMD EPYC).", "Our DFT code, r²SCAN single point with band energies (8 atoms, 400 k-points, bands at 172 k-points): 24 s on 4 vCPUs (AMD EPYC).", "Our DFT code, r²SCAN single point with density of states (8 atoms, 147 k-points, 1,176-point k-mesh for the density of states): 15 s on 4 vCPUs (AMD EPYC).", "Our DFT code, r²SCAN+SOC single point with density of states (8 atoms, 147 k-points, 1,176-point k-mesh for the density of states): 19 s on 16 vCPUs (AMD EPYC).", "Together these used 19 vCPU-minutes."]}}